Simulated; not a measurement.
{"formula": "Mg2GaO2(BO3)", "space_group": "Pbam", "property": "band gap", "method": {"name": "HSE06, without phonons or spin–orbit coupling, but for the values that name the coupling", "program": "dft"}, "values": {"band_gap_eV": 6.08, "gap_type": "direct", "valence_top_at": "Γ", "conduction_bottom_at": "Γ", "least_direct_gap_eV": 6.08, "band_gap_with_spin_orbit_eV": 6.08}, "structure": {"cell": {"a": 9.226, "b": 12.252, "c": 2.969}, "sites": [["Mg", "2a", 0, 0, 0], ["Mg", "2d", 0, 0.5, 0.5], ["Mg", "4g", 0.0012, 0.2812, 0], ["Ga", "4h", 0.2392, 0.1159, 0.5], ["B", "4h", 0.2278, 0.8601, 0.5], ["O", "4g", 0.1104, 0.1431, 0], ["O", "4g", 0.1199, 0.577, 0], ["O", "4h", 0.1238, 0.358, 0.5], ["O", "4h", 0.1502, 0.9568, 0.5], ["O", "4h", 0.1515, 0.7622, 0.5]], "relaxed_in": "r²SCAN", "starting_structure": "a guess, made by putting other elements into another crystal's structure, and relaxing or resizing it with learned potentials"}, "ground_state": {"method": "r²SCAN", "program": "dft", "energy_above_hull_meV_per_atom": 0, "band_gap_eV": 5.06, "magnetic_order": "none"}, "notes_on_the_results": {"notes": ["Spin–orbit coupling doesn't change the gap in r²SCAN on this structure, and so is taken not to change HSE06's."], "on_the_method": {"known_error": "In our tests on 19 crystals other than halides to which it gave over 6 eV, HSE06 missed the measured gap, mostly an edge of absorption, by 0.65 eV on average, and was usually too narrow."}}, "run_times": {"this_property": ["HSE06 single point with band energies (36 atoms, 24 k-points, bands at 5 k-points): 47 s on 16 vCPUs (AMD EPYC).", "r²SCAN+SOC single point with band energies (36 atoms, 28 k-points, with a search for the band edges over many further k-points): 34 s on 16 vCPUs (AMD EPYC).", "Together these used 22 vCPU-minutes.", "Of these, the runs added for a study of the band edges with spin–orbit coupling (methods run: r²SCAN+SOC) used 9.1 vCPU-minutes.", "A calculation may also rest on runs that weren't added for it."]}}